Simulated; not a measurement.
{"formula": "CaCuO2", "space_group": "Cmmm", "property": "band gap", "method": {"name": "HSE06, without phonons or spin–orbit coupling", "program": "dft", "known_error": "In our tests on nine magnetic oxides of copper, HSE06's gap was always wider than the measured one, by 1.4 eV on average."}, "notes": ["Whether the gap is direct is judged in the zone of the magnetic cell, which is twice as large as the crystal's primitive cell and folds its bands.", "Excitations within a partly filled d shell can absorb light far below this gap.", "The remaining notes are on the crystal's structure and ground state.", "The crystal's relaxation began in space group P2_12_12 with 16 atoms in the primitive cell, and ended within 0.03 Å of the higher symmetry of space group Cmmm.", "A real form can lie above another if it is made at high pressure or temperature. DFT can also misrank two forms, as r²SCAN puts rutile above anatase, and hcp Co above bcc.", "r²SCAN can choose the wrong magnetic order, or give one to a crystal that really has none."], "caution": "The crystal's structure or ground state is in some doubt; see the notes after the results.", "values": {"band_gap_eV": 2.89, "gap_type": "indirect", "least_direct_gap_eV": 3.39, "sizes_of_the_largest_moments_within_atomic_spheres_μB": {"Cu": 0.66, "O": 0.18}}, "measured": ["Measured on CaCuO2 (P4/mmm): band gap 1.5 eV.", "Measured on CaCuO2 (P4/mmm): ordered moment 0.51 μB (for Cu)."], "structure": {"cell": {"a": 5.408, "b": 11.029, "c": 3.143}, "sites": [["Ca", "4i", 0, 0.1357, 0], ["Cu", "4j", 0, 0.3775, 0.5], ["O", "4f", 0.25, 0.25, 0.5], ["O", "4h", 0.2461, 0, 0.5]], "relaxed_in": "r²SCAN", "starting_structure": "a calculated one from the Materials Project"}, "ground_state": {"method": "r²SCAN", "program": "dft", "energy_above_hull_meV_per_atom": 57, "band_gap_eV": 0.87, "magnetic_order": "antiferromagnetic"}, "notes_on_the_results": {"notes": ["The remaining notes are on the crystal's structure and ground state.", "Another structure of this formula, one from the Materials Project in space group P4/mmm, lies 49 meV per atom below the crystal."]}, "run_times": {"this_property": ["HSE06 single point with band energies (16 atoms, 48 k-points, bands at 6 k-points, spin-polarised): 3.1 min on 16 vCPUs (Intel Xeon)."]}}